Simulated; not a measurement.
{"formula": "Mn5Ru6Si", "space_group": "Immm", "property": "magnetic ground state among collinear orders", "method": {"name": "r²SCAN", "program": "dft", "known_error": "On metals of V to Ni other than oxides and halides in our tests, it told rightly whether a magnet has a net moment or is an antiferromagnet in 82 of 96, made strong magnets' net moments 14% too large on average, and gave moments to 13 of 22 that have no magnetic order. Its competing phases and elements may have used any of our builds. Put on one zero, their energies agreed within 0.13 meV per atom in nine of ten, but about one magnetic run in fifty ended in another state."}, "notes": ["The moments are spins alone, and a site's is that within a sphere whose radius is about 0.4 of its atom's shortest bond.", "A label such as Mn1 counts that element's sites, in the structure's order.", "Plain r²SCAN's moments in the antiferromagnetic metals that we tested were about right where the measured ones are large, but 1 to 2 μB too high where those are about 2 μB or less. Plain r²SCAN also gives moments, small or large, to many metals that have no magnetic order.", "r²SCAN's large moments on Mn made several metals' volumes over 5% too large in our tests."], "caution": "Some of these results are doubtful; see the notes after them.", "structure": {"cell": {"a": 4.159, "b": 6.112, "c": 12.45}, "sites": [["Mn", "2a", 0, 0, 0], ["Mn", "4i", 0, 0, 0.3246], ["Mn", "4j", 0.5, 0, 0.1615], ["Ru", "4h", 0, 0.229, 0.5], ["Ru", "8l", 0, 0.2617, 0.1633], ["Si", "2d", 0.5, 0, 0.5]], "relaxed_in": "r²SCAN", "starting_structure": "a calculated one from the Alexandria database"}, "values": {"magnetic_order": "antiferromagnetic", "kind_of_order_is_decided_in_this_method": false, "net_moment_μB_per_formula_unit": 0.0, "site_moments_μB": {"Mn1": [3.4, -3.4], "Mn2": [3.25, -3.25], "Mn3": [3.55, -3.55], "Ru1": [0.1, -0.1]}, "list_of_orders": [{"order": "parallel spins", "energy_meV_per_magnetic_atom": 0}, {"order": "the ground state's order (spins opposed in all of the Mn2–Mn3 pairs at 2.96 Å, all of the Mn1–Mn3 pairs at 2.97 Å and none of the Mn2–Mn3 pairs at 2.98 Å)", "energy_meV_per_magnetic_atom": 14.2}, {"order": "spins opposed in none of the Mn2–Mn3 pairs at 2.96 Å, all of the Mn1–Mn3 pairs at 2.97 Å and none of the Mn2–Mn3 pairs at 2.98 Å", "energy_meV_per_magnetic_atom": 16.0}]}, "ground_state": {"method": "r²SCAN", "program": "dft", "energy_above_hull_meV_per_atom": 4}, "notes_on_the_results": {"notes": ["By their coarse meshes of k-points, the list's energies can be several meV off.", "The magnetic order is undecided, since the lowest states are too close to rank with confidence. One of them has a net moment of 10.0 μB per formula unit, and the values are for another. Spins are opposed in all of the Mn1–Mn3 pairs at 2.89 Å and in all of the Mn2–Mn3 pairs at 2.91 Å. The spins form alternating (100) layers, 2.1 Å apart.", "This is the lowest state found from 24 collinear starts. The list's distances and energies, per Mn, are from rougher runs with fewer k-points, on the structure relaxed from parallel spins. With the two compared states relaxed and with the full k-points, this state lies 10.0 meV per Mn below parallel spins. The list leaves out further states, from +23 up.", "This order ends lower than in the list, after a relaxation that strains the crystal by up to 2.6% and shifts atoms by up to 0.07 Å."]}}